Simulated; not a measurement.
{"formula": "MgIn2HfO6", "space_group": "R3", "property": "relaxed structure and formation energy", "method": {"name": "r²SCAN", "program": "dft", "known_error": "On oxides and halides in our tests, it missed measured formation enthalpies by 0.07 eV per atom and volumes by 1% on average. Its competing phases and elements may have used one too. Put on one zero, their energies agreed within 0.13 meV per atom in nine of ten, but about one magnetic run in fifty ended in another state."}, "notes": ["A learned potential took the relaxation's first steps, and DFT finished it. No distortion of lower symmetry was looked for, except any that an order of spins or orbitals brings, so the crystal may be unstable against one.", "The values with spin–orbit coupling rest on a further run, with no atom moved. All the others leave it out.", "The hull is built from a list of measured and predicted phases of these elements, in the same method. Most of those were relaxed by a learned potential and then loosely by DFT, which in a few left the potential's cell as it was.", "In our tests the cohesive energies of 22 transition metals missed by 0.4 eV per atom on average, and a compound carries its elements' errors in proportion.", "A label such as In1 counts that element's sites, in the structure's order.", "Our list of phases has no other structure of this formula, so none was compared.", "The gap in r²SCAN is typically 20 to 30% too narrow, by our tests."], "values": {"formation_energy_eV_per_atom": -2.601, "energy_above_hull_meV_per_atom": 59, "cohesive_energy_eV_per_atom": 5.59, "band_gap_eV": 3.24, "gap_is_direct": false, "least_direct_gap_eV": 3.27, "density_g_per_cm3": 7.26, "volume_Å3_per_atom": 12.08, "magnetic_order": "none", "formation_energy_with_spin_orbit_eV_per_atom": -2.599, "band_gap_with_spin_orbit_eV": 3.24, "least_direct_gap_with_spin_orbit_eV": 3.27, "dimensions_of_bonding": 3, "is_polar": true, "nearest_neighbours_Å": {"Hf–O": 2.04, "Mg–O": 2.07, "In–O": 2.11}, "neighbours": {"Mg": "6 O (3 at 2.07 and 3 at 2.20 Å) [MgO₆ octahedron, angles 80 to 101°]", "In1": "6 O (3 at 2.11 and 3 at 2.29 Å) [InO₆ octahedron, angles 76 to 108°]", "In2": "6 O (3 at 2.13 and 3 at 2.25 Å) [InO₆ octahedron, angles 76 to 106°]", "Hf": "6 O (3 at 2.04 and 3 at 2.16 Å) [HfO₆ octahedron, angles 79 to 101°]", "O1": "1 Mg at 2.07 Å, 2 In at 2.11 and 2.25 Å and 1 Hf at 2.16 Å", "O2": "1 Hf at 2.04 Å, 2 In at 2.13 and 2.29 Å and 1 Mg at 2.20 Å"}, "shortest_distances_of_other_pairs_Å": {"In–Hf": 3.05, "Mg–In": 3.1, "In–In": 3.9, "Mg–Hf": 3.93}, "lowest_mixture_of_other_formulas": [{"formula": "In2O3", "space_group": "Ia-3", "share_of_atoms": 0.5, "formation_energy_eV_per_atom": -1.851, "structure_is_from": "the Materials Project"}, {"formula": "HfO2", "space_group": "P2_1/c", "share_of_atoms": 0.3, "formation_energy_eV_per_atom": -3.802, "structure_is_from": "the Materials Project"}, {"formula": "MgO", "space_group": "Fm-3m", "share_of_atoms": 0.2, "formation_energy_eV_per_atom": -2.973, "structure_is_from": "the Materials Project"}], "energy_above_that_mixture_meV_per_atom": 59}, "structure": {"cell": {"a": 5.39, "c": 14.407}, "sites": [["Mg", "3a", 0, 0, 0], ["In", "3a", 0, 0, 0.2149], ["In", "3a", 0, 0, 0.7115], ["Hf", "3a", 0, 0, 0.5001], ["O", "9b", 0.0167, 0.7124, 0.6015], ["O", "9b", 0.0225, 0.3748, 0.7693]], "relaxed_in": "r²SCAN", "before_relaxation": {"source": "a calculated one from the Alexandria database", "space_group": "R3", "cell": {"a": 5.442, "c": 14.573}, "sites": [["Mg", "3a", 0, 0, 0], ["In", "3a", 0, 0, 0.215], ["In", "3a", 0, 0, 0.7117], ["Hf", "3a", 0, 0, 0.5004], ["O", "9b", 0.0187, 0.7142, 0.6006], ["O", "9b", 0.0199, 0.3753, 0.7689]]}}, "notes_on_the_results": {"notes": ["Through its 6 O, Mg shares a face with 1 In, edges with 3 In, and corners with 3 In and 6 Hf. Through its 6 O, In1 shares a face with 1 Mg, edges with 3 Hf, and corners with 3 Mg and 6 In (In–O–In 127°). Through its 6 O, In2 shares a face with 1 Hf, edges with 3 Mg, and corners with 6 In (In–O–In 127°) and 3 Hf. Through its 6 O, Hf shares a face with 1 In, edges with 3 In, and corners with 6 Mg and 3 In.", "The formation energy is relative to hcp Mg, tetragonal In, hcp Hf and O₂ molecules.", "No moments survive from a start with parallel spins.", "The band gap is indirect, from a point near k = (0, 0, 0.43) to Γ. At their nearest, the two edges' k-points lie 0.19 Å⁻¹ apart. The least direct gap lies at Γ. Here k is in the reciprocal axes of the conventional cell."]}, "run_times": {"relaxation_and_ground_state": ["The learned potential PET-MAD, first guess at the structure, which DFT may not use (10 atoms): 18 s on 4 vCPUs (AMD EPYC).", "r²SCAN single point, 3 runs (10 atoms): from 10 s (4×4×4 k-mesh) to 21 s (7×7×7 k-mesh) on 4 vCPUs (AMD EPYC), summing to 46 s.", "r²SCAN relaxation (10 atoms, 98 k-points, 5 steps): 15 s on 4 vCPUs (AMD EPYC).", "r²SCAN single point with band energies, 2 runs (10 atoms, 98 k-points): 15 s (bands at 28 k-points) and 19 s (bands at 89 k-points) on 4 vCPUs (AMD EPYC).", "r²SCAN+SOC single point with band energies (10 atoms, 4×4×4 k-mesh, bands at 9 k-points): 22 s on 4 vCPUs (AMD EPYC).", "Together these used 9.0 vCPU-minutes."]}}